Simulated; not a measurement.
{"film": "amorphous In–Ga oxide (In:Ga = 1:2)", "defect": "one added H", "series": "Added H atoms in amorphous In–Ga oxide (In:Ga = 1:2), from site to site", "method": "Plane-wave PAW DFT in our DFT code, at the one k-point (¼, ¼, ¼) and at the film's own fixed lattice. r²SCAN found the structures, with the middle of a smooth cutoff at 330 eV in the searches and then at 540 eV. HSE06, DD-PBE0 and HISS are single points at those structures, at 510 eV. DD-PBE0 has 1/ε∞ = 0.284 of exact exchange, by the film's calculated ε∞, and HISS is a double range-separated hybrid. An even number of electrons was relaxed without spin, and then tested for a lower magnetic state in r²SCAN, but in the hybrids only at saddles with a narrow gap. \"HSE06, relaxed\" is no single point, but has each structure converged again in HSE06. At each charge DFT relaxed starting structures about the site, and for a full shell that stayed there a learned potential proposed more. The lowest form at the site was taken, which needn't be the lowest in the cell. Where hops were searched, it then settled, step by step, into any lower minimum that it reaches with its electrons kept, either over less than 0.2 eV or, if that minimum is no hop away, by a way no higher than its lowest hop. Values are for the settled form unless they say otherwise. H was searched throughout one sphere, of radius 3.5 Å about an O, so its forms lie at different places. At +1 it's a hydroxyl. At −1 it was searched as H⁻ on metal, and separately as a hydroxyl beside two electrons that metals trap within 4.2 Å of the H, and a level takes the lower of those in each method unless it says otherwise. That second search mostly began by drawing two metals together as the O between them made way. It had no learned potential, hops or settling, so how fast its form arises is unknown, and charge 0 wasn't started from it. A hop moves an O or H by over 1.5 Å to another site, or changes what an H is bonded to. It keeps any trapped electrons at every minimum and saddle on its way, and in r²SCAN has a barrier back of at least 0.15 eV. Its barrier is r²SCAN's highest saddle over the start, with no zero-point energy or correction for images. Where it has several, those within 0.1 eV of that one were tested too, and some lower ones, as where its prefactor is large. Its rate adds the waiting time over any of them that lengthens the wait by a quarter or more in some method. An untested one may still be the slowest. A rate is along that one way, and counts no time in any minimum but the start. A hop's end may fall further. A single hop may be undone, so these aren't the activation energies of diffusion. Climbing-image nudged elastic bands (NEBs) ran towards the likeliest neighbouring minima. A saddle was sought at each hump, and any that converged was relaxed down both sides, until saddles, or NEBs with no hump, joined the two ends, or a few rounds had run. The lowest hops found are given, with each sort of end in turn. Rates are from harmonic transition-state theory with quantum modes and no thermal expansion, times Skodje and Truhlar's tunnelling factor for a parabolic barrier. A prefactor is one saddle's rate divided by exp(−barrier/kT), so it includes the zero-point energy, which the barrier leaves out. Every method's rate has r²SCAN's prefactor, in which any other mode within 15 cm⁻¹ of zero counts as 15. The modes are the whole cell's, at the lower cutoff. Structures and charges are r²SCAN's. In, Ga and Zn count as bonded to O within 2.65, 2.35 and 2.5 Å, and to H within 2.45, 2.2 and 2.25. A bond to O is broken or made if it passes that by 0.15 Å on both sides. Coordinates are in Å from the O, the vacant site, the H or the middle of two H.", "film's_making": "The film is modelled by 8 cubic, periodic and stoichiometric cells of 180 atoms, with no surface and no hydrogen of their own. A learned potential cooled each from a melt, at 10 K/ps from 1,900 to 700 K, at no pressure. r²SCAN relaxed the cells to zero pressure, though a cube keeps a shear stress of about 1 GPa, and aged them: it put a vacancy (neutral, and +2) or a proton at each O, or a hydride beside each metal atom, relaxed, undid that and relaxed again, and kept any form that was over 0.04 eV lower with no O–O or metal–metal bond. A wider search can still find lower ones. A sputtered or ALD film isn't made so, and its structure may differ.", "known_errors": "At 34 sites r²SCAN's search was repeated with twice the effort and another seed. Of their 50 lowest barriers, 37 stayed within 0.05 eV. The rest moved by a median of 24%, and three several-fold, mostly as the defect began in another form. At the full cutoff and with opposite finite differences, 12 hops' r²SCAN prefactors moved by 0.08 of a decade (root mean square; 20%), but the harmonic approximation itself wasn't tested. Converged again in cells eight times as large, in r²SCAN at the lower cutoff, 61 barriers moved by 0.10 eV (root mean square; 12% of their mean), and most where the defect rearranges the film widely. Nine more had saddles whose filled level lay over r²SCAN's conduction edge or within 0.3 eV of it, and at least four of those ionised. Even with their electrons kept at the defect, the nine fell by 25% on average (17% in HSE06 at those structures), and two by over 75%. At the same structures, 31 r²SCAN barriers differed in VASP by 0.05 eV (root mean square; 6%). Against the RPA at the same structures, 36 barriers of defects with H were on average 12% lower in r²SCAN, and 7 to 8% in HSE06 and DD-PBE0, while HISS's scattered by 12%. For 24 of bare vacancies, the root mean square difference was 5% in HSE06 and DD-PBE0, 10% in r²SCAN and 14% in HISS. ", "lab_check": "We found no measurement of single hops in a film, or of H⁻'s, so only H⁺'s long-range diffusion was tested. For H⁺ in crystalline In₂O₃, HSE06's diffusivity at 450 °C was 6 times the measured one, within our bar of 30 times, but its activation energy was 44% (0.21 eV) too high, which misses our bar of 25%. In amorphous InGaZnO₄, HSE06's diffusivity (a geometric mean of eight cells) was off from four measured ones by a factor of 12 (from the logarithms' root mean square), within the bar of 30, being about 12 times too low at 100 °C and 19 times too high at 400. Its activation energy was 54% (0.44 eV) over the slope through those four, which misses the bar of 25%, and the other methods' were 46 to 68% over. The search was widened after the first comparison, in which HSE06 had a factor of 14 and 61%. The four are from one study, by way of a later paper's figure, of films rich in H whose ratio we took to be 1:1:1, and don't lie on one line: deuterium's slope up to 200 °C is 0.89 eV, and H's from 300 °C is 1.29. In crystalline ZnO, where we set no bar as measured slopes disagree, HSE06's diffusivity at 300 °C was about 85 times two measured ones, which traps may lower. Models of films' anneals and transistors' drift that were built on like calculations have missed their tests against measurements.", "cell": {"atoms": "In24 Ga48 O108", "side_Å": 13.02, "film's_density_g/cm³": 5.82}, "site": "cell 1, site 152, an O that was chosen at random, apart from its cell's others, but its defect then led to a lower form of the cell, in which it needn't be a typical one", "charges": [{"charge": "+1", "start": {"hydrogen_is": "a hydroxyl", "hydrogen": [{"nearest_O_Å": 0.989, "next_O_Å": 1.8, "between_those_O_Å": 2.72, "nearest_O's_metals": "In at 2.16 Å (6 O), In at 2.20 Å (5 O), Ga at 2.26 Å (6 O)", "Bader_charge_e": 0.6}]}, "search": "19 relaxations at neighbouring places, 41 NEBs and 61 saddles", "hops": [{"hop": "the proton moves to another O", "saddles_on_the_way": 1, "H_moves_Å": [1.06], "film's_change": {"furthest_move": "O by 0.38 Å", "bonds_made": "1 In–O"}, "saddle": {"its_unstable_mode_moves_most": "H", "hydrogen": [{"nearest_O_Å": 1.216, "next_O_Å": 1.24, "between_those_O_Å": 2.42, "nearest_O's_metals": "Ga at 1.94 Å (5 O), Ga at 2.02 Å (5 O), In at 2.44 Å (6 O)", "Bader_charge_e": 0.6}], "imaginary_wavenumber_cm⁻¹": 899}, "end": {"hydrogen_is": "a hydroxyl", "hydrogen": [{"nearest_O_Å": 0.971, "next_O_Å": 2.04, "between_those_O_Å": 2.66, "nearest_O's_metals": "Ga at 1.97 Å (5 O), Ga at 2.12 Å (6 O), In at 2.36 Å (6 O)", "Bader_charge_e": 0.59}]}, "end_over_the_start_eV": {"r²SCAN": 0.06, "HSE06": 0.13, "DD-PBE0": 0.15, "HISS": 0.26, "HSE06, relaxed": 0.12}, "barrier's_range_across_methods": {"eV": 0.26, "percent_of_their_mean": 79}, "zero-point_change_eV": -0.15, "rates": {"100 °C": {"prefactor_THz": 400.0, "log10_of_the_rate_per_second": {"r²SCAN": 11.5, "HSE06": 10.5, "DD-PBE0": 10.0, "HISS": 8.0, "HSE06, relaxed": 10.5}, "range_in_decades": 3.6, "H's_rate_over_D's": 2.8}, "250 °C": {"prefactor_THz": 130.0, "log10_of_the_rate_per_second": {"HSE06": 11.2, "DD-PBE0": 10.9, "HISS": 9.4, "HSE06, relaxed": 11.2}, "range_in_decades": 1.8, "H's_rate_over_D's": 2.3}, "400 °C": {"prefactor_THz": 77.0, "log10_of_the_rate_per_second": {"HSE06": 11.6, "DD-PBE0": 11.3, "HISS": 10.2, "HSE06, relaxed": 11.6}, "range_in_decades": 1.4, "H's_rate_over_D's": 2.0}}, "notes": ["No rate is given where the highest saddle counted, with its zero-point energy, is under 2kT, or where it would pass kT/h, as the theory then fails."]}, {"hop": "the proton moves to another O", "saddles_on_the_way": 1, "H_moves_Å": [1.58], "film's_change": {"furthest_move": "Ga by 0.55 Å", "move_over_0.5_Å": "1 Ga", "bonds_broken": "1 Ga–O", "bonds_made": "2 Ga–O"}, "saddle": {"its_unstable_mode_moves_most": "H", "hydrogen": [{"nearest_O_Å": 1.203, "next_O_Å": 1.25, "between_those_O_Å": 2.39, "nearest_O's_metals": "Ga at 2.00 Å (5 O), Ga at 2.01 Å (5 O), In at 2.27 Å (6 O), In at 2.47 Å (6 O)", "Bader_charge_e": 0.6}], "atoms_within_3.5_Å_of_the_moving_H_xyz": "H 0.00 0.00 0.00; O -1.06 -0.53 -0.20; O 0.98 0.70 -0.31; In -0.36 0.70 -1.97; O -0.81 0.87 1.92; Ga -0.40 -2.38 0.20; O 1.40 -1.99 0.14; Ga -2.24 0.74 0.78; Ga 2.09 -0.81 -1.13; In 1.06 1.87 1.53; O 0.72 -1.15 -2.35; O -2.09 1.99 -0.71; O -1.21 -2.41 1.95", "imaginary_wavenumber_cm⁻¹": 946}, "end": {"hydrogen_is": "a hydroxyl", "hydrogen": [{"nearest_O_Å": 0.979, "next_O_Å": 1.75, "between_those_O_Å": 2.47, "nearest_O's_metals": "Ga at 2.05 Å (5 O), Ga at 2.14 Å (5 O), In at 2.22 Å (6 O), In at 2.56 Å (6 O)", "Bader_charge_e": 0.62}]}, "end_over_the_start_eV": {"r²SCAN": 0.44, "HSE06": 0.4, "DD-PBE0": 0.38, "HISS": 0.33, "HSE06, relaxed": 0.39}, "barrier's_range_across_methods": {"eV": 0.02, "percent_of_their_mean": 3}, "zero-point_change_eV": -0.1, "rates": {"100 °C": {"prefactor_THz": 60.0, "log10_of_the_rate_per_second": {"r²SCAN": 4.1, "HSE06": 4.4, "DD-PBE0": 4.3, "HISS": 4.2, "HSE06, relaxed": 4.4}, "range_in_decades": 0.3, "H's_rate_over_D's": 4.5}, "250 °C": {"prefactor_THz": 19.0, "log10_of_the_rate_per_second": {"r²SCAN": 6.4, "HSE06": 6.6, "DD-PBE0": 6.5, "HISS": 6.5, "HSE06, relaxed": 6.6}, "range_in_decades": 0.2, "H's_rate_over_D's": 2.8}, "400 °C": {"prefactor_THz": 11.0, "log10_of_the_rate_per_second": {"r²SCAN": 7.7, "HSE06": 7.8, "DD-PBE0": 7.8, "HISS": 7.7, "HSE06, relaxed": 7.8}, "range_in_decades": 0.1, "H's_rate_over_D's": 2.2}}}, {"hop": "the proton moves to another O", "saddles_on_the_way": 2, "at_the_highest": "H turns on its O", "H_moves_Å": [3.45], "film's_change": {"furthest_move": "O by 0.75 Å", "move_over_0.5_Å": "1 O and 1 Ga", "bonds_broken": "2 Ga–O", "bonds_made": "1 Ga–O"}, "saddle": {"its_unstable_mode_moves_most": "H", "hydrogen": [{"nearest_O_Å": 0.968, "next_O_Å": 2.08, "between_those_O_Å": 2.83, "nearest_O's_metals": "In at 2.14 Å (5 O), Ga at 2.29 Å (6 O), In at 2.33 Å (5 O)", "Bader_charge_e": 0.55}], "atoms_within_3.5_Å_of_the_moving_H_xyz": "H 0.00 0.00 0.00; O 0.86 -0.21 -0.38; O -0.86 -0.37 1.86; In 1.06 0.71 1.74; In -0.36 -0.82 -2.03; O -1.40 -1.73 -0.35; Ga -2.34 -0.45 0.74; O -2.31 0.86 -0.64; O -0.12 2.27 1.17; Ga 2.97 0.54 -0.84; O 2.01 2.03 -1.47; O 2.92 1.00 1.05; In -1.74 2.93 -0.06; O 1.28 -3.18 0.19; Ga -0.55 -3.43 0.16; O 0.13 0.60 -3.44", "imaginary_wavenumber_cm⁻¹": 674}, "end": {"hydrogen_is": "a hydroxyl", "hydrogen": [{"nearest_O_Å": 1.03, "next_O_Å": 1.57, "between_those_O_Å": 2.59, "nearest_O's_metals": "Ga at 1.89 Å (4 O), In at 2.15 Å (5 O), In at 2.32 Å (6 O)", "Bader_charge_e": 0.64}]}, "end_over_the_start_eV": {"r²SCAN": -0.12, "HSE06": -0.15, "DD-PBE0": -0.16, "HISS": -0.23, "HSE06, relaxed": -0.15}, "barrier's_range_across_methods": {"eV": 0.04, "percent_of_their_mean": 4}, "zero-point_change_eV": -0.03, "rates": {"100 °C": {"prefactor_THz": 33.0, "log10_of_the_rate_per_second": {"r²SCAN": 1.1, "HSE06": 1.3, "DD-PBE0": 1.4, "HISS": 1.6, "HSE06, relaxed": 1.2}, "range_in_decades": 0.5, "H's_rate_over_D's": 1.6}, "250 °C": {"prefactor_THz": 31.0, "log10_of_the_rate_per_second": {"r²SCAN": 4.6, "HSE06": 4.8, "DD-PBE0": 4.8, "HISS": 5.0, "HSE06, relaxed": 4.7}, "range_in_decades": 0.4, "H's_rate_over_D's": 1.4}, "400 °C": {"prefactor_THz": 31.0, "log10_of_the_rate_per_second": {"r²SCAN": 6.6, "HSE06": 6.7, "DD-PBE0": 6.8, "HISS": 6.9, "HSE06, relaxed": 6.7}, "range_in_decades": 0.3, "H's_rate_over_D's": 1.4}}}]}, {"charge": "−1", "start": {"hydrogen_is": "H on metal", "hydrogen": [{"nearest_O_Å": 2.587, "its_metals": "In at 1.84 Å (5 O), Ga at 2.15 Å (4 O)", "Bader_charge_e": -0.45}]}, "search": "58 relaxations at neighbouring places, 16 NEBs and 21 saddles", "ionising": "It can give electrons to the conduction band, as it becomes a hydroxyl. In r²SCAN the lowest such way found has its top 1.40 eV over the start. That is only an upper bound, and has no rate, since the band lies well over its true edge at this k-point.", "hops": [{"hop": "H moves among the metals", "saddles_on_the_way": 2, "H_moves_Å": [2.57], "film's_change": {"furthest_move": "O by 0.74 Å", "move_over_0.5_Å": "2 O", "bonds_broken": "2 Ga–O", "bonds_made": "1 In–O"}, "saddle": {"its_unstable_mode_moves_most": "H", "hydrogen": [{"nearest_O_Å": 2.32, "its_metals": "In at 2.00 Å (4 O), Ga at 2.01 Å (4 O)", "Bader_charge_e": -0.47}], "imaginary_wavenumber_cm⁻¹": 160}, "end": {"hydrogen_is": "H on metal", "hydrogen": [{"nearest_O_Å": 2.237, "its_metals": "In at 1.75 Å (4 O)", "Bader_charge_e": -0.39}]}, "end_over_the_start_eV": {"r²SCAN": 1.02, "HSE06": 0.95, "DD-PBE0": 0.92, "HISS": 0.84}, "barrier's_range_across_methods": {"eV": 0.17, "percent_of_their_mean": 15}, "zero-point_change_eV": 0.02, "rates": {"100 °C": {"prefactor_THz": 0.26, "log10_of_the_rate_per_second": {"r²SCAN": -4.8, "HSE06": -3.7, "DD-PBE0": -3.4, "HISS": -2.6, "HSE06, relaxed": -4.0}, "range_in_decades": 2.3, "H's_rate_over_D's": 1.1}, "250 °C": {"prefactor_THz": 0.29, "log10_of_the_rate_per_second": {"r²SCAN": -0.1, "HSE06": 0.7, "DD-PBE0": 0.9, "HISS": 1.5, "HSE06, relaxed": 0.5}, "range_in_decades": 1.6, "H's_rate_over_D's": 1.1}, "400 °C": {"prefactor_THz": 0.3, "log10_of_the_rate_per_second": {"r²SCAN": 2.5, "HSE06": 3.1, "DD-PBE0": 3.3, "HISS": 3.7, "HSE06, relaxed": 2.9}, "range_in_decades": 1.3, "H's_rate_over_D's": 1.1}}, "notes": ["At the end, relaxing in HSE06 led to another structure, with a move of 2.0 Å, so that has no value."]}, {"hop": "H moves among the metals", "saddles_on_the_way": 2, "H_moves_Å": [3.74], "film's_change": {"furthest_move": "O by 0.78 Å", "move_over_0.5_Å": "4 O", "bonds_broken": "2 Ga–O", "bonds_made": "1 In–O"}, "saddle": {"its_unstable_mode_moves_most": "H", "hydrogen": [{"nearest_O_Å": 2.358, "its_metals": "In at 1.79 Å (5 O)", "Bader_charge_e": -0.36}], "imaginary_wavenumber_cm⁻¹": 241}, "end": {"hydrogen_is": "H on metal", "hydrogen": [{"nearest_O_Å": 2.391, "Bader_charge_e": -0.49}]}, "end_over_the_start_eV": {"r²SCAN": 1.1, "HSE06": 1.09, "DD-PBE0": 1.09, "HISS": 1.1, "HSE06, relaxed": 1.1}, "barrier's_range_across_methods": {"eV": 0.07, "percent_of_their_mean": 4}, "zero-point_change_eV": 0.02, "rates": {"100 °C": {"prefactor_THz": 9.7, "log10_of_the_rate_per_second": {"r²SCAN": -10.0, "HSE06": -9.5, "DD-PBE0": -9.4, "HISS": -9.0, "HSE06, relaxed": -9.8}, "range_in_decades": 0.9, "H's_rate_over_D's": 1.1}, "250 °C": {"prefactor_THz": 13.0, "log10_of_the_rate_per_second": {"r²SCAN": -3.3, "HSE06": -2.9, "DD-PBE0": -2.8, "HISS": -2.6, "HSE06, relaxed": -3.1}, "range_in_decades": 0.6, "H's_rate_over_D's": 1.1}, "400 °C": {"prefactor_THz": 15.0, "log10_of_the_rate_per_second": {"r²SCAN": 0.4, "HSE06": 0.7, "DD-PBE0": 0.8, "HISS": 1.0, "HSE06, relaxed": 0.6}, "range_in_decades": 0.5, "H's_rate_over_D's": 1.2}}}]}], "note_on_the_runs": "A run of rough relaxations has up to four, with the time of all and the steps of the longest.", "run_times": ["rough r²SCAN relaxations of a search, in our DFT code, 43 runs (181 atoms): 198 to 1,809 s each on 4 vCPUs (AMD EPYC, Intel Xeon).", "rough r²SCAN bands, with their saddles and descents, in our DFT code, 34 runs (181 atoms): 225 to 7,913 s each on 8 vCPUs (AMD EPYC, Intel Xeon).", "rough r²SCAN bands, with their saddles and descents, in our DFT code, 65 runs (181 atoms): 425 to 9,888 s each on 4 vCPUs (AMD EPYC, Intel Xeon).", "rough r²SCAN bands, with their saddles and descents, in our DFT code, 22 runs (181 atoms): 17 to 97 s each on one H100.", "r²SCAN saddle search and single point, in our DFT code, 6 runs (181 atoms): 410 to 488 s each on 8 vCPUs (AMD EPYC, AMD EPYC 9755, Intel Xeon).", "single points in HSE06, DD-PBE0, HISS, with the search for lower states, in our DFT code, 10 runs (181 atoms): 39 to 49 s each on one H100.", "HSE06 saddle search and single point, in our DFT code, 5 runs (181 atoms): 27 to 34 s each on one H100.", "r²SCAN relaxation and single point, in our DFT code, 5 runs (181 atoms): 334 to 411 s each on 8 vCPUs (AMD EPYC 9755, Intel Xeon).", "HSE06 relaxation and single point, in our DFT code, 5 runs (181 atoms): 23 to 29 s each on one H100.", "the whole cell's rough r²SCAN force constants, by finite differences, in our DFT code, 8 runs (181 atoms): 204 to 277 s each on one H100.", "single points in r²SCAN, HSE06, DD-PBE0, HISS, with the search for lower states, in our DFT code, 2 runs (181 atoms): 41 to 51 s each on one H100."]}